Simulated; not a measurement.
{"formula": "Zn(IO3)2", "space_group": "P2_1", "property": "Seebeck coefficient against doping and temperature", "of": {"carriers": "electrons"}, "method": {"name": "Boltzmann equation at a constant relaxation time, on HSE06's bands with spin–orbit coupling, as our own script fitted them to its levels and r²SCAN's", "program": "The DFT code and BoltzTraP2 26.3.1", "known_error": "In our only tests with gaps over 1 eV in r²SCAN, on three oxides and TiCoSb, whose gaps reach 2.2 eV, it fell short of all 14 measured coefficients, typically by a third."}, "notes": ["BoltzTraP2 interpolated the bands from 437 k-points that symmetry leaves distinct, and misses further points near the edges by about 2 meV.", "Each mass is that of one parabolic band with as many electrons and the same conductivity or Seebeck coefficient.", "The values without an axis are for grains of all orientations side by side. In so low a symmetry the axes are the conductivity's principal ones, which are found anew at each doping and temperature.", "While one sign of carrier conducts, the coefficient depends on how the relaxation time changes with energy, and not on its length. The second set of values has scattering in proportion to the density of states, which in doped crystals missed measurements by more, nearly always falling short, and sometimes had the wrong sign.", "The highest power factor is sought among the dopings of 10¹⁷ to 10²¹ per cm³ that give the coefficient the carriers' own sign, and leave the Fermi level within 0.5 eV of the gap.", "Doping only moves the Fermi level in the static crystal's bands, which is crude at 10²¹ per cm³. Phonon drag and polarons are left out, and whether the crystal can be so doped or so heated isn't calculated.", "The remaining notes are on the crystal's structure and ground state.", "The gap in r²SCAN is typically 20 to 30% too narrow, by our tests."], "structure": {"cell": {"a": 5.493, "b": 5.176, "c": 9.42, "beta": 90.47}, "sites": [["Zn", "2a", 0.2312, 0, 0.2449], ["I", "2a", 0.2629, 0.433, 0.5669], ["I", "2a", 0.2698, 0.9139, 0.8995], ["O", "2a", 0.0129, 0.769, 0.3751], ["O", "2a", 0.0929, 0.7167, 0.776], ["O", "2a", 0.1507, 0.7902, 0.066], ["O", "2a", 0.338, 0.2219, 0.419], ["O", "2a", 0.4465, 0.2318, 0.1036], ["O", "2a", 0.4704, 0.2828, 0.6948]], "relaxed_in": "r²SCAN", "starting_structure": "a calculated one from the Materials Project"}, "values": {"net_doping_per_cm3": [1e+18, 1e+19, 1e+20, 1e+21], "seebeck_coefficient_microvolt_per_K": {"300 K": [-665, -467, -271, -90], "600 K": [-730, -531, -333, -137], "900 K": [-762, -564, -365, -168]}, "seebeck_coefficient_with_scattering_by_density_of_states_microvolt_per_K": {"300 K": [-618, -420, -232, -85], "600 K": [-706, -508, -311, -124], "900 K": [-743, -545, -347, -151]}, "seebeck_coefficient_by_axis_microvolt_per_K": {"best conducting": {"300 K": [-657, -459, -264, -87], "600 K": [-724, -526, -328, -133], "900 K": [-759, -561, -362, -166]}, "second": {"300 K": [-664, -466, -268, -104], "600 K": [-746, -547, -350, -153], "900 K": [-778, -580, -381, -181]}, "third": {"300 K": [-687, -489, -292, -81], "600 K": [-723, -525, -325, -126], "900 K": [-749, -551, -352, -153]}}, "conductivity_over_relaxation_time_1e18_per_ohm_m_s": {"300 K": [0.016, 0.16, 1.6, 15], "600 K": [0.014, 0.14, 1.4, 13], "900 K": [0.013, 0.13, 1.3, 12]}, "conductivity_over_relaxation_time_by_axis_1e18_per_ohm_m_s": {"best conducting": {"300 K": [0.026, 0.26, 2.5, 22], "600 K": [0.021, 0.21, 2.1, 19], "900 K": [0.019, 0.19, 1.8, 17]}, "second": {"300 K": [0.013, 0.13, 1.3, 12], "600 K": [0.011, 0.11, 1.1, 11], "900 K": [0.011, 0.11, 1.1, 10]}, "third": {"300 K": [0.011, 0.11, 1.1, 11], "600 K": [0.011, 0.11, 1.1, 9.3], "900 K": [0.0089, 0.089, 0.88, 7.9]}}, "fermi_level_above_the_conduction_band_bottom_eV": {"300 K": [-0.13, -0.07, -0.01, 0.09], "600 K": [-0.32, -0.2, -0.08, 0.07], "900 K": [-0.53, -0.35, -0.17, 0.04]}, "conductivity_mass_in_electron_masses": {"300 K": [1.7, 1.7, 1.7, 1.9], "600 K": [1.9, 2.0, 2.0, 2.1], "900 K": [2.2, 2.2, 2.2, 2.4]}, "seebeck_mass_in_electron_masses": {"300 K": [3.8, 3.8, 3.7, 3.2], "600 K": [3.1, 3.1, 3.1, 2.7], "900 K": [2.7, 2.7, 2.6, 2.4]}, "highest_power_factor_over_relaxation_time_1e10_W_per_m_K2_s": {"300 K": 16, "600 K": 27, "900 K": 33}, "doping_at_that_power_factor_per_cm3": {"300 K": 4e+20, "600 K": 6e+20, "900 K": 8e+20}, "seebeck_coefficient_at_that_power_factor_microvolt_per_K": {"300 K": -162, "600 K": -179, "900 K": -184}, "gap_of_these_bands_eV": 4.66}, "ground_state": {"method": "r²SCAN", "program": "dft", "energy_above_hull_meV_per_atom": 0, "magnetic_order": "none"}, "notes_on_the_results": {"notes": ["The bands are r²SCAN's, corrected by a fit to HSE06's own levels at 50 k-points. Near the edges the fit misses a point that is left out of it by about 8 meV, on average.", "The bands have a gap of 4.66 eV, against a gap of 3.65 eV in r²SCAN with spin–orbit coupling.", "Within 0.3 eV of their bottom, the conduction bands have minima at a point near k = (0, 0.42, 0) (2 valleys, in one spin–orbit branch), at a point near k = (0.44, 0.1, 0) (one valley, in one spin–orbit branch, 0.01 eV higher), at a point near k = (0.38, 0, 0) (2 valleys, in one spin–orbit branch, 0.03 eV higher), at a point near k = (0, 0.28, 0.5) (2 valleys, in one spin–orbit branch, 0.13 eV higher) and further off at other points. Here k is in the reciprocal axes of the conventional cell. Near the valence band's top the fit misses one of HSE06's own levels by 28 meV. Valleys with a barrier of under 15 meV between them count as one. Where the coupling parts the spins, a valley that is named for a point may lie beside it."]}, "run_times": {"this_property": ["r²SCAN+SOC single point with band energies, 9 runs (18 atoms, 36 k-points): from 16 s (bands at 18 k-points) to 1.7 min (bands at 91 k-points) on 16 vCPUs, summing to 8.3 min.", "Gaussian-process model of a hybrid's correction to the bands, 4 runs: 3 to 5 s each on 4 vCPUs (AMD EPYC), summing to 16 s.", "HSE06+SOC single point with band energies, 4 runs (18 atoms, 18 k-points, light settings): from 1.7 min to 5.1 min (both of those: bands at 12 k-points) on 32 vCPUs (Intel Xeon), summing to 14 min.", "BoltzTraP2, band interpolation and Boltzmann transport (18 atoms, 28 bands, 437 irreducible k-points): 9 s on 4 vCPUs (AMD EPYC).", "BoltzTraP2, band interpolation and search for valleys (18 atoms, 28 bands, 437 irreducible k-points): 3 s on 4 vCPUs (AMD EPYC).", "Together these used 9.8 vCPU-hours."]}}